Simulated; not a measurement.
{"formula": "CaMn2HfO6", "space_group": "R3", "property": "band gap", "method": {"name": "HSE06, without phonons or spin–orbit coupling, but for the values that name the coupling", "program": "dft", "known_error": "In our tests on 44 magnetic insulators of 3d metals, HSE06 missed the measured gap, mostly an edge of absorption, by 0.7 eV on average, and was usually too wide."}, "notes": ["The least direct gap is taken within one spin.", "HSE06's band edges were sought on its k-mesh, at points where the ground state's bands lie at or near their edges, and where its own levels pointed to a narrower gap. So a place that symmetry doesn't fix is usually taken from those bands, and is only rough.", "That is with the moments along c, and is only an estimate, since a magnet's band edges may be other states in the two methods.", "Coordinates of k are in the reciprocal axes of the conventional cell.", "The remaining notes are on the crystal's structure and ground state.", "r²SCAN+U can choose the wrong magnetic order, or give one to a crystal that really has none."], "structure": {"cell": {"a": 5.295, "c": 14.338}, "sites": [["Ca", "3a", 0, 0, 0], ["Mn", "3a", 0, 0, 0.2149], ["Mn", "3a", 0, 0, 0.7269], ["Hf", "3a", 0, 0, 0.5172], ["O", "9b", 0.0412, 0.3639, 0.7969], ["O", "9b", 0.0815, 0.7421, 0.2845]], "relaxed_in": "r²SCAN+U (U = 1.7 eV on Mn)", "starting_structure": "a calculated one from the Alexandria database"}, "values": {"band_gap_eV": 1.54, "gap_type": "indirect", "valence_top_at": "zone-boundary point k = (0.5, 0, 0.5)", "conduction_bottom_at": "zone-boundary point k = (0, 0.5, 1)", "least_direct_gap_eV": 1.89, "least_direct_gap_at": "near k = (0.53, −0.09, 0.37)", "band_gap_with_spin_orbit_eV": 1.54, "sizes_of_the_largest_moments_within_atomic_spheres_μB": {"Mn": 4.09}}, "ground_state": {"method": "r²SCAN+U", "program": "dft", "energy_above_hull_meV_per_atom": 72, "band_gap_eV": 0.79, "band_gap_with_spin_orbit_eV": 0.79, "magnetic_order": "ferromagnetic"}, "notes_on_the_results": {"notes": ["Both edges belong to the majority spin.", "Spin–orbit coupling doesn't change the gap in r²SCAN+U on this structure, and so is taken not to change HSE06's."]}, "run_times": {"this_property": ["HSE06 single point with band energies (10 atoms, 4×4×4 k-mesh, bands at 2 k-points, spin-polarised): 41 s on 16 vCPUs (AMD EPYC)."]}}